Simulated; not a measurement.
{"formula": "CaZrSi2O7", "space_group": "C2", "property": "point defect", "of": {"defect": "N on O's site", "site": ["O", "2b", 0, 0.2338, 0.5]}, "method": {"name": "r²SCAN supercell at one k-point, searched from several starting structures in PBEsol, relaxed in VASP, given its energies by single points in our DFT code, corrected for its size, and set against HSE06's band edges", "program": "VASP 6.6.1 for the supercells' structures, with our DFT code for their energies, our DFT code for the band edges and the permittivity, and pydefect 0.10.1 for the correction", "known_error": "Twenty-four acceptors' levels were 0.26 eV from measured ones on average, and mostly too deep; formation energies were 0.5 eV off for Schottky and Frenkel pairs, nearly all in halides, and a like calculation of neutral oxygen vacancies was 0.8 eV off. All those tests but the oxygen vacancies' had VASP's energies for the supercells, and not our DFT code's. The cells weren't relaxed again in our DFT code, which would usually change the energies only slightly. A capture's relaxation and emission peak are more sensitive to that."}, "notes": ["Each charge's spin was chosen at a k-point that splits degenerate levels, and in PBEsol unless another came close there, so a higher one may be the true one. Only the nearest neighbours are listed, so longer bonds may be left out. HSE06 often makes so wide a gap too narrow, by a few tenths of an eV or, in the widest, by over 2 eV, so levels may lie further from one edge or both than is given, and one just inside the true gap may be missed. The edges' error also passes into the formation energies of charged states, and of those with a shallow or localised carrier.", "The remaining notes are on the crystal's structure and ground state.", "The gap in r²SCAN is typically 20 to 30% too narrow, by our tests."], "caution": "Some of these results are doubtful; see the notes after them.", "values": {"host_band_gap_eV": 6.59, "stable_charges": [1, 0, -1], "transition_levels": [{"charges": "+1/0", "above_valence_band_eV": 1.4, "below_conduction_band_eV": 5.2}, {"charges": "0/-1", "above_valence_band_eV": 2.52, "below_conduction_band_eV": 4.08}], "formation_energy_with_fermi_level_at_valence_band_top_eV": {"+1": null, "0": 2.35, "-1": 4.87}, "formation_energy_with_fermi_level_in_mid_gap_eV": 1.57, "growth_for_these_energies": {"favours_the_defect": "most", "chemical_potentials_from_elements_at_0_K_eV": {"N": -1.03, "O": -3.84}, "in_equilibrium_with": ["the phases into which the crystal would decompose, in its place", "N₂ gas at 1000 K and 1 bar", "solid CaSiO₃ from the Materials Project", "solid ZrSiO₄ from the Materials Project", "solid ZrO₂ from the Materials Project", "solid CaSi₂O₂N₂ from the Materials Project"]}, "unpaired_electrons": {"+1": null, "0": 1, "-1": 0}, "capture_of_a_carrier": {"charge_before": 0, "captures": "electron", "zero_phonon_line_eV": 4.07, "relaxation_energy_eV": 1.44, "mean_phonon_energy_meV": 79, "huang_rhys_factor": 18.3, "classical_barrier_to_nonradiative_capture_eV": 1.2, "emission_peak_if_radiative_eV": 2.63, "emission_width_at_300_K_eV": 0.83}}, "structure": {"cell": {"a": 6.855, "b": 8.675, "c": 4.69, "beta": 101.52}, "sites": [["Ca", "2a", 0, 0, 0], ["Zr", "2a", 0, 0.6084, 0], ["Si", "4c", 0.2132, 0.2858, 0.4186], ["O", "2b", 0, 0.2338, 0.5], ["O", "4c", 0.1247, 0.7929, 0.2802], ["O", "4c", 0.1909, 0.4469, 0.2366], ["O", "4c", 0.235, 0.6464, 0.7872]], "relaxed_in": "r²SCAN", "starting_structure": "a measured one from the Crystallography Open Database"}, "ground_state": {"method": "r²SCAN", "program": "our DFT code", "energy_above_hull_meV_per_atom": 9, "magnetic_order": "none"}, "notes_on_the_results": {"notes": ["Charges from +1 to −1 were calculated, in a supercell of 88 atoms whose images lie 10.5 Å apart. There, at one mean-value k-point, away from Γ, VASP relaxed twelve defect structures with PBEsol, and then, with r²SCAN, the best at each charge that the defect held. A relaxation stops, often at its first step in the second functional, once it is predicted to gain under 4 meV more in the first or 8 meV in the second, and that gain is counted. One that runs out of steps may have up to 50 meV left. The size correction (after Kumagai and Oba) uses a static permittivity of 8.8 to 15.3 by axis. Of three sites it is on the one that is lowest at a charge of −1, by 0.37 and 0.63 eV in PBEsol. Its other charges were started only there, and on another site its levels may differ. Of the four sites that O has, only three were calculated.", "Aligned by the mean electrostatic potential, HSE06's valence-band top lies 0.82 eV below r²SCAN's, and its conduction-band bottom 0.42 eV above r²SCAN's, whose gap is 5.36 eV with the supercell's settings. Unless it is said below, a deep level stays put while those edges move, so its depth changes by that edge's shift.", "The formation energies and levels are from single points in our DFT code with r²SCAN, at the same k-point, on the structures that VASP relaxed: the perfect cell's and the defect's at charges of +1, 0 and −1. The elements' energies are our DFT code's too, as the chemical potentials are. The structures, the spins, the orbitals that decide which states count and the relaxation that follows a capture are VASP's. So are r²SCAN's own gap and band edges above, and the energy by which the perfect crystal traps a carrier, which therefore compares only roughly with the energies here.", "At a charge of −1, it has 2 Si at 1.67 Å, where O had 2 Si at 1.65 Å, and lies 0.3 Å off the site. At a charge of 0, with one unpaired electron and 73% of the atoms' spin on one N, it has 2 Si at 1.72 Å, where O had 2 Si at 1.65 Å. At a charge of +1, with two unpaired electrons and 69% of the atoms' spin on one N, it has 2 Si at 1.78 Å, where O had 2 Si at 1.65 Å, and lies 0.3 Å off the site.", "These energies put the crystal 9 meV per atom above its competing phases of other formulas, which is within the functional's error, so it is taken as level with them, which narrows the chemical potentials' range or fixes them.", "At a charge of 0 the defect can capture an electron from the conduction-band bottom, which frees 4.07 eV. The atoms then move, by 3.3 amu^½ Å in mass-weighted distance, and give 1.44 eV to phonons, so the emission peaks at 2.63 eV. Of that relaxation, 0.45 eV is the correction for the cell's size, mostly for the ions' polarisation beyond it. The motion and its forces are only those within the cell. By the forces that set off that motion, the phonons' mean energy is 79 meV, and so the Huang–Rhys factor is 18. That makes the band 0.79 eV wide at half its height in the cold, and 0.83 eV at 300 K. The two states' parabolas cross 1.2 eV up, which is the classical barrier to capture without light. Any error in HSE06's gap passes into these energies. Stiff modes rule the phonons' mean energy, so the Huang–Rhys factor is a lower bound. The electron is taken from its band's edge, though by this method it first traps itself in this crystal, by 0.90 eV, which would lower the zero-phonon line by as much. In our tests in GaN, this method's emission peaks were 0.15 to 0.9 eV too low.", "N₂ and O₂ are taken as no richer than at 1000 K and 1 bar, and all else is at 0 K. With the Fermi level less than 1.72 eV below the conduction-band bottom its energy is below zero, so it would form until it had pushed the Fermi level back.", "With two or more holes, this defect may have a lower structure than the search found, since the atoms around it can then bond or move in more ways than were tried. So the values that this is likeliest to change aren't given, and the others are for the structures that were found."]}, "run_times": {"this_property": ["Our DFT code, r²SCAN single point, 5 runs: from 9 s (11 atoms, 75 k-points) to 2.0 min (88 atoms, 1 k-point, spin-polarised) on 4 vCPUs, summing to 4.4 min.", "Our DFT code, HSE06 single point with band energies (11 atoms, 36 k-points, bands at 3 k-points): 34 s on 16 vCPUs (AMD EPYC).", "Our DFT code, r²SCAN single point with band energies (11 atoms, 144 k-points, bands at 4 k-points): 11 s on 4 vCPUs (AMD EPYC).", "Our DFT code, r²SCAN DFPT Γ-point phonons, permittivity and Born charges with their ground state (11 atoms, 75 k-points, further k-points of its own for the field's response): 24 s on 16 vCPUs (AMD EPYC).", "pydefect, finite-size charge corrections, 13 runs: 2 to 3 s each on 4 vCPUs (AMD EPYC), summing to 29 s.", "Its runs, timed or not, include those on the perfect crystal, and any on an element, but not those behind its hull of competing phases."]}}